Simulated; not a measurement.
{"formula": "Sc5SnSi2", "space_group": "I4/mcm", "property": "a calculation that gave no result", "of": {"calculation": "magnetocrystalline anisotropy", "settings": {"functional": "r2SCAN", "self-consistent": false}}, "method": {"name": "magnetocrystalline anisotropy, for the crystal as relaxed in r²SCAN", "program": "dft"}, "caution": "The crystal's structure or ground state is in some doubt; see the notes after the results.", "structure": {"cell": {"a": 7.236, "c": 12.795}, "sites": [["Sc", "4c", 0, 0, 0], ["Sc", "16l", 0.1621, 0.6621, 0.1405], ["Sn", "4a", 0, 0, 0.25], ["Si", "8h", 0.3656, 0.8656, 0]], "relaxed_in": "r²SCAN", "starting_structure": "a calculated one from the Alexandria database"}, "ground_state": {"method": "r²SCAN", "program": "dft", "energy_above_hull_meV_per_atom": 30, "magnetic_order": "ferromagnetic"}, "notes_on_the_results": {"notes": ["The anisotropy is not settled, since the spins' response to spin–orbit coupling could not be solved.", "The remaining notes are on the crystal's structure and ground state.", "DFT often gives a metal weak moments that the real one lacks, so this one's may not be real."]}, "run_times": {"this_calculation": ["r²SCAN single point with force-theorem magnetic anisotropy, stopped by an error (16 atoms, 5×5×5 k-mesh, spin-polarised): 28 s on 16 vCPUs (AMD EPYC)."]}}